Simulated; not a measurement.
{"formula": "ZnS", "space_group": "R3m", "property": "point defect", "of": {"defect": "S vacancy", "site": ["S", "3a", 0, 0, 0.5834]}, "method": {"name": "r²SCAN supercell at one k-point, searched from several starting structures in PBEsol, corrected for its size, and set against HSE06's band edges", "program": "VASP 6.6.1, with our DFT code for the band edges and the permittivity, and pydefect 0.10.1 for the correction", "known_error": "Seven anion vacancies' levels were 0.6 eV from measured ones on average; formation energies were 0.5 eV off for Schottky and Frenkel pairs, nearly all in halides, and a like calculation of neutral oxygen vacancies was 0.8 eV off."}, "notes": ["The remaining notes are on the crystal's structure and ground state.", "The gap in r²SCAN is typically 20 to 30% too narrow, by our tests."], "caution": "Some of these results are doubtful; see the notes after them.", "values": {"host_band_gap_eV": 3.42, "stable_charges": [2, 0, -1, -2], "transition_levels": [{"charges": "+2/0", "above_valence_band_eV": 1.58, "below_conduction_band_eV": 1.84}, {"charges": "0/-1", "above_valence_band_eV": 2.97, "below_conduction_band_eV": 0.45}, {"charges": "-1/-2", "above_valence_band_eV": 2.98, "below_conduction_band_eV": 0.44}], "formation_energy_with_fermi_level_at_valence_band_top_eV": {"+2": -1.12, "+1": 0.88, "0": 2.04, "-1": 5.01, "-2": 7.98}, "formation_energy_with_fermi_level_in_mid_gap_eV": 2.04, "growth_for_these_energies": {"favours_the_defect": "most", "chemical_potentials_from_elements_at_0_K_eV": {"S": -1.96}, "in_equilibrium_with": ["elemental Zn"]}, "opposite_growth": {"chemical_potentials_from_elements_at_0_K_eV": {"S": 0.0}, "in_equilibrium_with": ["elemental S"], "adds_to_formation_energy_eV": 1.96}, "unpaired_electrons": {"+2": 0, "0": 0, "-1": 1, "-2": 0}, "capture_of_a_carrier": {"charge_before": 1, "captures": "hole", "zero_phonon_line_eV": 2.0, "relaxation_energy_eV": 1.19, "mean_phonon_energy_meV": 17, "huang_rhys_factor": 70.0, "classical_barrier_to_nonradiative_capture_eV": 0.14, "emission_peak_if_radiative_eV": 0.81, "emission_width_at_300_K_eV": 0.59}}, "structure": {"cell": {"a": 3.807, "c": 46.802}, "sites": [["Zn", "3a", 0, 0, 0], ["Zn", "3a", 0, 0, 0.1334], ["Zn", "3a", 0, 0, 0.2667], ["Zn", "3a", 0, 0, 0.4001], ["Zn", "3a", 0, 0, 0.5335], ["S", "3a", 0, 0, 0.0499], ["S", "3a", 0, 0, 0.1833], ["S", "3a", 0, 0, 0.3166], ["S", "3a", 0, 0, 0.45], ["S", "3a", 0, 0, 0.5834]], "relaxed_in": "r²SCAN", "starting_structure": "a measured one from the Crystallography Open Database"}, "ground_state": {"method": "r²SCAN", "program": "our DFT code", "energy_above_hull_meV_per_atom": 0, "magnetic_order": "none"}, "notes_on_the_results": {"notes": ["Charges from +2 to −2 were calculated, in a supercell of 70 atoms whose images lie 10.1 Å apart. There, at one k-point, VASP relaxed 15 defect structures with PBEsol, and then, with r²SCAN, the best at each charge that the defect held. A relaxation stops, often at its first step in the second functional, once it is predicted to gain under 4 meV more in the first or 8 meV in the second, and that gain is counted. One that runs out of steps may have up to 50 meV left. The size correction (after Kumagai and Oba) uses a static permittivity of 8.3 to 8.7 by axis. Of three sites it is on the one that is lowest at a charge of +2, by 0.03 and 0.04 eV in PBEsol. Its other charges were started only there, and on another site its levels may differ. Of the five sites that S has, only three were calculated.", "Aligned by the mean electrostatic potential, HSE06's valence-band top lies 0.46 eV below r²SCAN's, and its conduction-band bottom 0.20 eV above r²SCAN's, whose gap is 2.77 eV with the supercell's settings. Unless it is said below, a deep level stays put while those edges move, so its depth changes by that edge's shift.", "The level (+2/0) takes more than one electron at once (negative U), and there the charge +1 lies 0.42 eV higher.", "At a charge of +2, its 4 nearest Zn (at first 2.33 Å away) move about 0.6 Å outwards. At a charge of 0, its 4 nearest Zn (at first 2.33 Å away) move by up to 0.5 Å outwards and 0.5 Å inwards. At a charge of −1, with one unpaired electron and 66% of the atoms' spin on four Zn and one S, its 4 nearest Zn (at first 2.33 Å away) move about 0.45 Å inwards. At a charge of −2, its 4 nearest Zn (at first 2.33 Å away) move about 0.5 Å inwards.", "At a charge of +1 the defect can capture a hole from the valence-band top, which frees 2.00 eV. The atoms then move, by 7.4 amu^½ Å in mass-weighted distance, and give 1.19 eV to phonons, so the emission peaks at 0.81 eV. Of that relaxation, 0.13 eV is the correction for the cell's size, mostly for the ions' polarisation beyond it. The motion and its forces are only those within the cell. By the forces that set off that motion, the phonons' mean energy is 17 meV, and so the Huang–Rhys factor is 70. That makes the band 0.33 eV wide at half its height in the cold, and 0.59 eV at 300 K. The two states' parabolas cross 0.14 eV up, which is the classical barrier to capture without light. Any error in HSE06's gap passes into these energies. This capture is at the level (+2/+1), 2.00 eV above the valence-band top and 1.42 eV below the conduction-band bottom. That isn't among the levels above, since the state at a charge of +1 misses being stable by 0.42 eV where it comes nearest. In that state, with one unpaired electron and 44% of the atoms' spin on three Zn, its 4 nearest Zn (at first 2.33 Å away) move by 0.1 to 0.4 Å outwards. Stiff modes rule the phonons' mean energy, so the Huang–Rhys factor is a lower bound. In our tests in GaN, this method's emission peaks were 0.15 to 0.9 eV too low.", "With the Fermi level less than 0.56 eV above the valence-band top its energy is below zero, so it would form until it had pushed the Fermi level back.", "The charge −1 is stable by only 0.01 eV, which is within this method's error, so it may not be stable at all. HSE06 often makes so wide a gap too narrow, by a few tenths of an eV or, in the widest, by over 2 eV, so levels may lie further from one edge or both than is given, and one just inside the true gap may be missed. The edges' error also passes into the formation energies of charged states, and of those with a shallow or localised carrier.", "Another form of this crystal is 2 meV per atom lower, so this one may be unstable to a distortion that this supercell can't hold."]}, "run_times": {"this_property": ["Our DFT code, r²SCAN single point (10 atoms, 64 k-points): 6 s on 4 vCPUs (Intel Xeon).", "Our DFT code, HSE06 single point (10 atoms, 64 k-points): 31 s on 16 vCPUs (Intel Xeon).", "Our DFT code, r²SCAN single point with band energies (10 atoms, 121 k-points, bands at 4 k-points): 17 s on 4 vCPUs (Intel Xeon).", "Our DFT code, r²SCAN DFPT Γ-point phonons, permittivity and Born charges with their ground state (10 atoms, 100 k-points, 240-point k-mesh for the field's response in a reduced basis): 8.2 min on 16 vCPUs (Intel Xeon).", "pydefect, finite-size charge corrections, 18 runs: 2 to 3 s each on 4 vCPUs (AMD EPYC), summing to 47 s.", "Its runs, timed or not, include those on the perfect crystal, and any on an element, but not those behind its hull of competing phases."]}}